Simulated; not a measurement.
{"formula": "NpAl3", "space_group": "Pm-3m", "property": "Mössbauer parameters", "of": {"nucleus": "237Np"}, "method": {"name": "r²SCAN", "program": "dft", "known_error": "In our tests its isomer shifts missed 6 measured ones by 6 mm/s on average, of a range of 92."}, "notes": ["The parameters are for atoms at rest. They are calculated with harder PAW data than usual. Velocities are for the γ ray of 59.54 keV. The coupling is eQVzz, for the ground level's tabulated quadrupole moment Q of +3886 mb (Stone, IAEA, INDC(NDS)-0833, 2021).", "The isomer shift is against NpAl₂, from the density at the nucleus by a straight line that is fitted to the measured shifts of 6 sites. So few sites, of which only one is in a metal, make the known error itself unsure. The one of Np(VI) was missed by 16 mm/s when it was left out of the fit. We haven't compared this nucleus's calculated couplings with measured ones.", "Spin–orbit coupling is left out, which can move the gradients at and beside Np. In our tests it moved some heavy elements' by next to nothing, and Bi's in Bi₂Se₃ by over half.", "The gradients are those of the magnetic state, whose order, uneven filling of the orbitals or slight distortion can give a site a gradient or an asymmetry that the structure's symmetry forbids.", "The remaining notes are on the crystal's structure and ground state.", "A real form can lie above another if it is made at high pressure or temperature. DFT can also misrank two forms, as r²SCAN puts rutile above anatase, and hcp Co above bcc.", "A partly filled 5f shell has several states in r²SCAN, and a calculation can end in one that is up to 0.1 eV per atom above the lowest, with another gap and another ranking of the magnetic orders. In our tests, r²SCAN's volumes for metals with moments on uranium, plutonium or americium ran from 6% too small to 15% too large.", "The ground state's moments on neptunium are the spins alone, without the orbital moments that spin–orbit coupling brings. The real moments on neptunium, and their order, may be quite different, and in many such metals they vanish.", "DFT can miss strong correlation in the 5f bands of neptunium, so the real states at the Fermi level may be quite different.", "r²SCAN can give a metal moments that are too large, or that the real one lacks, and can choose the wrong order."], "caution": "The crystal's structure or ground state is in some doubt; see the notes after the results.", "structure": {"cell": {"a": 4.267}, "sites": [["Np", "1a", 0, 0, 0], ["Al", "3c", 0, 0.5, 0.5]], "relaxed_in": "r²SCAN", "starting_structure": "a calculated one from the Materials Project"}, "values": {"sites": {"Np": {"isomer_shift_mm_per_s": 0, "quadrupole_coupling_mm_per_s": null}}}, "ground_state": {"method": "r²SCAN", "program": "dft", "energy_above_hull_meV_per_atom": 30, "magnetic_order": "antiferromagnetic"}, "notes_on_the_results": {"notes": ["At Np the calculation gives a quadrupole coupling eQVzz of −8.47 mm/s, from Vzz = −4.33 along ⟨100⟩ and η = 0, with Vzz in 10²¹ V/m².", "No quadrupole coupling is given as a value, since the f shell may be partly filled, and this calculation can't be relied on for which of its orbitals are filled.", "No hyperfine field is given, since at Np it usually comes mostly from the 5f electrons' orbital moment, which needs spin–orbit coupling.", "The structure's symmetry would allow no gradient at Np, but the magnetic order, or a distortion too slight to be shown, breaks that symmetry.", "The remaining notes are on the crystal's structure and ground state.", "The crystal lies 30 meV per atom above another structure of this formula, one from the Materials Project in space group P6_3/mmc.", "In its magnetic order, a distortion strains the crystal by up to 0.6%, which is averaged out in the structure that is given."]}, "run_times": {"this_property": ["r²SCAN single point with electric field gradients, 2 runs (8 atoms, spin-polarised, 800 eV cutoff): 42 s (2,560 k-points) and 43 s (1,296 k-points) on 16 vCPUs (AMD EPYC)."]}}